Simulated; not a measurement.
{"material": "Pm-3m LaZn(110) on P4₂/mnm TaO₂(110)", "family": "joints between two conductors", "design": {"substrate": "TaO2", "film": "LaZn", "fit": 1}, "method": "One abrupt interface between two stoichiometric slabs in vacuum, at 0 K, with the film strained to the substrate. Indices are on the axes of each space group's standard setting. Each crystal was relaxed beforehand in r²SCAN+rVV10 in VASP. The learned potential PET-MAD ranked its faces and endings, and with D3 chose the arrangement, and but for magnetic metals and some other magnets set the film's thinning and inner displacements and each slab's far face, which DFT holds as they are. r²SCAN+rVV10 in our DFT code (PAW, 480 eV, dipole correction) relaxed up to 6 Å on each side of the interface, and the same atoms of each slab alone, for up to three pairs of endings. The values are those of the pair with the highest work of separation less the cost of its two cuts, which is the potential's less what the bare slabs gain in DFT.", "check_against_measurements": {"summary": "The works were compared with published values for 30 pairs. The 6 pairs of solid elements, whose values rest on estimated surface energies, were 0.27 J/m² off (root mean square), but the 24 of a metal on a carbide, nitride or boride, mostly measured as liquid drops and then raised by 28% (the median by which the solid metals' calculated surface energies exceed their liquids' measured surface tensions), were 1.3 J/m² too high on average, and their differences hardly beat predicting none (1.15 against 1.26 J/m²). The work functions of 41 faces, nearly all of elements, were 0.31 eV off, and 0.11 eV too low on average. Works between other compounds, and the distance, are unchecked. About a fifth of the library was added after this comparison: most of its magnets, ordered alloys and semimetals, every crystal of over 24 atoms, and those with Pr, Nd or a noble gas.", "properties": {"work of separation": {"bar": "missed, with an error in a change of 1.18 J/m², against a bar of 0.45 and 1.44 for predicting no change", "least_change_taken_as_resolved": "1.45 J/m²"}, "contact potential": {"bar": "missed, with an error in a change of 0.41 eV, against a bar of 0.30 and 0.82 for predicting no change", "least_change_taken_as_resolved": "0.45 eV"}}}, "warnings": ["Nothing tests how far the two crystals would react in time, or whether this interface could be grown. Other faces, endings or oxygen contents can give very different values."], "caution": "Some of these results are doubtful; see the notes after them.", "substrate": {"formula": "TaO2", "space_group": "P4_2/mnm", "lattice_lengths_A": [4.948, 4.948, 2.853], "face": "(110)", "cells_in_the_ending": 1, "outer_planes_before_relaxing": "O, Ta₂O₂ at 1.5 Å", "on_the_relaxed_bare_face": "each element's outermost atom lies at a depth of 0.0 Å for O and 1.2 Å for Ta", "bare_work_function_eV": 3.5}, "film": {"formula": "LaZn", "space_group": "Pm-3m", "lattice_lengths_A": [3.736, 3.736, 3.736], "face": "(110)", "cells_in_the_ending": 1, "outer_planes_before_relaxing": "LaZn, LaZn at 2.6 Å", "on_the_relaxed_bare_face": "each element's outermost atom lies at a depth of 0.0 Å for La and 0.1 Å for Zn", "note": "The lattice lengths are the unstrained crystal's, and the bare levels the strained film's.", "bare_work_function_eV": 3.15}, "fit": "4 cells of LaZn(110) on 4 of TaO₂(110), with [001] along [1-11], in 79.9 Å² and 136 atoms; the film is strained by +3.2% and −2.0% in the plane and +0.0% along its normal", "values": {"work_of_separation_J_per_m2": 2.04, "shortest_distance_across_A": 2.4, "contact_potential_eV": -0.35}, "standard_errors": {}, "definitions": {"work_of_separation_J_per_m2": "The energy to part the interface into two relaxed slabs, with the film still strained.", "shortest_distance_across_A": "The shortest distance between an atom of the substrate and one of the film.", "contact_potential_eV": "The film's work function less the substrate's, on the bare faces that join."}, "search": ["the learned potential PET-MAD, with D3's dispersion, relaxed 32 placings, and has a work of separation of 2.17 J/m² for this one", "TaO₂ ends, before relaxing and in one cell of its face, in O, Ta₂O₂ at 1.5 Å", "LaZn ends, before relaxing and in one cell of its face, in LaZn, LaZn at 2.6 Å"], "other_endings": [], "bonding": "shortest distance across 2.40 Å (La–O, the film's atom first); contacts within 1.17 times their covalent radii and 0.7 Å of both atoms' shortest: La–O 15.0 per nm² at 2.40–2.72 Å, Zn–Ta 5.0 per nm² at 2.80–2.98 Å", "structure": {"cell_A": [[2.853, 6.998, 0.0], [-8.56, 6.998, 0.0], [0.0, 0.0, 40.32]], "symbols": "O Ta Ta O O O O Ta Ta O O O O Ta Ta O O O O Ta Ta O O O O Ta Ta O O O O Ta Ta O O O O Ta Ta O O O O Ta Ta O O O O Ta Ta O O O O Ta Ta O O O O Ta Ta O O O O Ta Ta O O O O Ta Ta O O O O Ta Ta O O O O Ta Ta O O O O Ta Ta O O O La Zn La Zn La Zn La Zn La Zn La Zn La Zn La Zn La Zn La Zn La Zn La Zn La Zn La Zn La Zn La Zn La Zn La Zn La Zn La Zn", "substrate_atoms": 96, "positions_from_the_learned_potential_A": [[-5.7, 7.0, 7.37], [-5.7, 10.49, 8.94], [-4.27, 6.99, 8.62], [-4.27, 9.08, 8.5], [-4.27, 11.9, 8.48], [-5.7, 6.99, 10.11], [-5.71, 10.5, 10.79], [-5.71, 7.0, 12.25], [-4.28, 10.5, 12.33], [-4.28, 12.49, 12.19], [-4.28, 8.5, 12.19], [-5.71, 10.5, 13.78], [-5.71, 7.0, 14.28], [-5.62, 10.5, 15.81], [-4.34, 6.93, 15.83], [-4.27, 8.93, 15.77], [-4.31, 12.07, 15.76], [-5.72, 6.99, 17.37], [-5.68, 10.49, 17.79], [-5.55, 7.0, 19.42], [-4.16, 10.5, 19.22], [-4.25, 12.55, 19.46], [-4.26, 8.58, 19.17], [-5.69, 10.49, 20.6], [-2.85, 7.0, 7.37], [-2.84, 10.49, 8.94], [-1.42, 6.99, 8.62], [-1.42, 9.08, 8.5], [-4.27, 4.9, 8.48], [-2.85, 6.99, 10.11], [-2.85, 10.5, 10.79], [-2.85, 7.0, 12.25], [-4.28, 3.5, 12.33], [-4.28, 5.49, 12.19], [-1.43, 8.5, 12.19], [-2.85, 10.5, 13.78], [-2.85, 7.0, 14.28], [-2.98, 10.5, 15.75], [-1.37, 7.06, 15.82], [-1.44, 9.06, 15.76], [-4.29, 4.93, 15.75], [-2.84, 6.99, 17.31], [-2.79, 10.5, 17.7], [-2.95, 7.0, 19.36], [-1.48, 10.48, 19.24], [-4.24, 5.42, 19.23], [-1.4, 8.44, 19.49], [-2.82, 10.47, 20.82], [-8.56, 7.0, 7.37], [0.01, 3.49, 8.94], [-7.13, 6.99, 8.62], [-7.13, 9.08, 8.5], [1.43, 4.9, 8.48], [-5.7, 13.99, 10.11], [-0.0, 3.5, 10.79], [-5.71, 13.99, 12.25], [-7.13, 10.5, 12.33], [1.43, 5.49, 12.19], [-7.14, 8.5, 12.19], [-0.0, 3.5, 13.78], [0.0, 0.0, 14.28], [-0.14, 3.5, 15.74], [-7.04, 7.07, 15.82], [-7.15, 9.07, 15.76], [1.42, 4.93, 15.75], [-5.7, 13.99, 17.23], [0.02, 3.52, 17.69], [2.76, 6.99, 19.29], [1.36, 3.49, 19.2], [1.47, 5.41, 19.13], [-7.13, 8.44, 19.43], [0.01, 3.48, 20.77], [0.01, 7.0, 7.37], [-2.84, 3.49, 8.94], [1.43, 6.99, 8.62], [-1.42, 2.08, 8.5], [-1.42, 4.9, 8.48], [0.0, 6.99, 10.11], [-2.85, 3.5, 10.79], [-0.0, 7.0, 12.25], [-1.42, 3.5, 12.33], [-1.43, 5.49, 12.19], [-1.43, 1.5, 12.19], [-2.85, 3.5, 13.78], [0.0, 7.0, 14.28], [-2.77, 3.49, 15.8], [1.34, 6.92, 15.81], [-1.43, 1.93, 15.76], [-1.46, 5.07, 15.76], [-0.01, 6.98, 17.35], [-2.85, 3.52, 17.79], [0.14, 7.0, 19.4], [-1.34, 3.5, 19.22], [-1.41, 5.55, 19.5], [-1.42, 1.58, 19.11], [-2.82, 3.48, 20.7], [-5.22, 9.33, 32.95], [-3.43, 6.71, 32.8], [-2.73, 8.45, 30.27], [-5.93, 7.58, 30.46], [-5.23, 9.33, 27.73], [-3.44, 6.71, 27.73], [-2.6, 8.11, 25.16], [-6.22, 7.23, 24.66], [-7.19, 8.88, 21.97], [-4.23, 7.15, 22.11], [-6.64, 5.83, 32.95], [-2.0, 10.21, 32.8], [-4.16, 4.95, 30.27], [-4.51, 11.08, 30.46], [-6.66, 5.83, 27.73], [-2.02, 10.21, 27.73], [-4.32, 4.84, 25.17], [-4.82, 11.54, 25.15], [-4.28, 12.01, 22.05], [-4.86, 9.39, 23.86], [-1.65, 4.08, 32.95], [0.14, 1.46, 32.8], [0.84, 3.2, 30.27], [-2.37, 2.33, 30.46], [-1.66, 4.08, 27.73], [0.12, 1.46, 27.73], [0.94, 3.04, 25.43], [-2.12, 2.89, 24.54], [-1.37, 4.99, 22.14], [1.48, 6.9, 21.81], [-0.22, 7.58, 32.95], [1.56, 4.96, 32.8], [2.26, 6.7, 30.27], [-0.94, 5.83, 30.46], [-0.23, 7.58, 27.73], [1.55, 4.96, 27.73], [1.89, 7.13, 25.02], [-0.85, 5.59, 25.09], [-1.27, 8.97, 22.08], [1.5, 4.88, 23.3]], "relaxed_positions_A": [[-5.7, 7.0, 7.37], [-5.7, 10.49, 8.94], [-4.27, 6.99, 8.62], [-4.27, 9.08, 8.5], [-4.27, 11.9, 8.48], [-5.7, 6.99, 10.11], [-5.71, 10.5, 10.79], [-5.71, 7.0, 12.25], [-4.28, 10.5, 12.33], [-4.28, 12.49, 12.19], [-4.28, 8.5, 12.19], [-5.71, 10.5, 13.78], [-5.71, 7.0, 14.28], [-5.63, 10.49, 15.82], [-4.28, 6.9, 15.81], [-4.31, 8.92, 15.74], [-4.33, 12.07, 15.73], [-5.72, 6.95, 17.31], [-5.71, 10.5, 17.78], [-5.55, 6.98, 19.39], [-4.17, 10.51, 19.21], [-4.3, 12.52, 19.44], [-4.34, 8.58, 19.16], [-5.68, 10.48, 20.68], [-2.85, 7.0, 7.37], [-2.84, 10.49, 8.94], [-1.42, 6.99, 8.62], [-1.42, 9.08, 8.5], [-4.27, 4.9, 8.48], [-2.85, 6.99, 10.11], [-2.85, 10.5, 10.79], [-2.85, 7.0, 12.25], [-4.28, 3.5, 12.33], [-4.28, 5.49, 12.19], [-1.43, 8.5, 12.19], [-2.85, 10.5, 13.78], [-2.85, 7.0, 14.28], [-3.01, 10.5, 15.75], [-1.44, 7.09, 15.8], [-1.45, 9.05, 15.72], [-4.3, 4.95, 15.72], [-2.84, 7.04, 17.3], [-2.78, 10.5, 17.67], [-2.96, 7.02, 19.38], [-1.52, 10.48, 19.22], [-4.19, 5.42, 19.24], [-1.37, 8.47, 19.42], [-2.82, 10.45, 20.83], [-8.56, 7.0, 7.37], [0.01, 3.49, 8.94], [-7.13, 6.99, 8.62], [-7.13, 9.08, 8.5], [1.43, 4.9, 8.48], [-5.7, 13.99, 10.11], [-0.0, 3.5, 10.79], [-5.71, 13.99, 12.25], [-7.13, 10.5, 12.33], [1.43, 5.49, 12.19], [-7.14, 8.5, 12.19], [0.0, 3.5, 13.78], [0.0, 0.0, 14.28], [-0.16, 3.5, 15.75], [-7.12, 7.08, 15.8], [-7.16, 9.04, 15.72], [1.41, 4.95, 15.72], [-5.7, 14.03, 17.28], [0.16, 3.49, 17.66], [2.74, 7.01, 19.32], [1.37, 3.48, 19.23], [1.51, 5.42, 19.23], [-7.09, 8.46, 19.44], [-0.04, 3.46, 20.75], [0.01, 7.0, 7.37], [-2.84, 3.49, 8.94], [1.43, 6.99, 8.62], [-1.42, 2.08, 8.5], [-1.42, 4.9, 8.48], [0.0, 6.99, 10.11], [-2.85, 3.5, 10.79], [-0.0, 7.0, 12.25], [-1.42, 3.5, 12.33], [-1.43, 5.49, 12.19], [-1.43, 1.5, 12.19], [-2.85, 3.5, 13.78], [0.0, 7.0, 14.28], [-2.77, 3.5, 15.82], [1.43, 6.9, 15.78], [-1.46, 1.91, 15.74], [-1.46, 5.08, 15.73], [-0.01, 6.95, 17.27], [-2.92, 3.51, 17.77], [0.13, 6.98, 19.33], [-1.32, 3.5, 19.12], [-1.45, 5.5, 19.35], [-1.5, 1.59, 19.05], [-2.81, 3.46, 20.63], [-4.57, 9.33, 33.1], [-2.78, 6.71, 32.95], [-2.08, 8.45, 30.42], [-5.29, 7.59, 30.61], [-4.58, 9.34, 27.88], [-2.8, 6.71, 27.88], [-1.58, 8.5, 25.41], [-5.86, 7.03, 24.33], [-7.12, 8.96, 22.0], [-4.29, 7.04, 22.05], [-5.99, 5.84, 33.1], [-1.35, 10.21, 32.95], [-3.51, 4.96, 30.42], [-3.86, 11.08, 30.61], [-6.01, 5.84, 27.88], [-1.37, 10.21, 27.88], [-3.6, 5.2, 25.25], [-3.73, 11.1, 25.23], [-4.26, 11.9, 22.09], [-4.21, 8.91, 23.91], [-1.0, 4.09, 33.1], [0.79, 1.46, 32.95], [1.49, 3.21, 30.42], [-1.72, 2.34, 30.61], [-1.01, 4.09, 27.88], [0.77, 1.46, 27.88], [1.73, 2.96, 25.42], [-1.43, 2.95, 24.6], [-1.51, 4.97, 21.99], [1.48, 6.96, 21.82], [0.43, 7.58, 33.1], [2.21, 4.96, 32.95], [2.91, 6.7, 30.42], [-0.29, 5.84, 30.61], [0.41, 7.59, 27.88], [2.2, 4.96, 27.88], [2.58, 6.95, 25.21], [-0.46, 5.54, 25.14], [-1.3, 8.9, 21.98], [1.26, 5.07, 23.38]], "largest_force_eV_per_A": 0.073}, "notes_on_the_results": {"warnings": ["The joined cell has rearranged, moving an atom of Zn in LaZn by 3.4 Å, and another search could end elsewhere.", "In the joined cell, through much of the slab of LaZn, some distances between neighbours have changed by about 0.7 Å beyond any strain, so it may no longer have the structure that is named."]}, "run_times": ["structure search with the learned potential PET-MAD and D3 (136 atoms): 248 s on 16 vCPUs (AMD EPYC).", "r²SCAN+rVV10 relaxation of a slab in our DFT code, 3 runs (96 to 136 atoms): 169 to 2,015 s each on 16 vCPUs (Intel Xeon).", "r²SCAN+rVV10 single point of a slab in our DFT code (136 atoms): 430 s on 60 vCPUs (Intel Xeon).", "r²SCAN+rVV10 single point of a slab in our DFT code, 2 runs (40 to 96 atoms): 175 to 192 s each on 16 vCPUs (Intel Xeon).", "r²SCAN+rVV10 relaxation of a slab in our DFT code (40 atoms): 154 s on 16 vCPUs (Intel Xeon)."]}